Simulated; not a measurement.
{"material": "amorphous SiO₂/largely crystalline HfO₂ with an oxide layer of 50% Be and 50% In", "family": "dipole layers between amorphous silica and largely crystalline hafnia", "design": {"dopant": "Be", "codopant": "In", "share": 50}, "added_cations_1e14_per_cm2": {"Be": 3.63, "In": 3.63}, "method": "Learned potentials made this structure. NEP89 quenched the two films, and PET-MAD relaxed them, and then, with every mass set to 25 u, melted the middle of the stack at 5000 K, held it at 3200 K for 4.5 ps, cooled it to 1400 K in 9 ps and then to 100 K, and relaxed it. r²SCAN at 500 eV (PAW, Γ point, dipole correction) then relaxed it for up to 12 steps, towards 0.12 eV/Å. Atoms tagged 0 stayed where the potentials put them, and those tagged 2 moved as one body. The undoped stacks' and crystalline oxides' values were calculated beforehand in the DFT code, with the same PAW files. A threshold shift is the vacuum step of a blank, which is the same stack with a layer of HfO₂, less this stack's.", "check_against_measurements": "This method missed its check: for six elements, differences between mean shifts were 0.32 V off, where 0.25 was allowed and predicting no change gives 0.44. That supports a large change's direction, and not its size. The other quantities are unchecked. No measured shift was compared for Be. No measured shift was compared for In.", "limits": "There is no silicon channel, gate metal or fixed charge, and the layer was put at the interface by hand. The potentials have no explicit long-range electrostatics. PET-MAD's energies favour large dipoles more than r²SCAN's do, so it probably exaggerates differences between layers. The slab's free faces can set its gap. The melt's height is fixed by an assumed volume for each oxide, which the added thickness mostly repeats.", "note": "This is one small glass. Its step scatters from glass to glass by 0.6 to 1.2 V, depending on the layer, so only the mean of many is a prediction. A state's shares are as the DFT code divides it among the atoms, and another division would give other shares.", "zero_of_the_shifts": "The blank only adds HfO₂ to HfO₂, which should shift nothing, yet its vacuum step lies 0.26 ± 0.05 V from that of the stack with no layer, for an unknown cause. So the zero of these shifts is unsure by about that much, and those from the blank were mostly more negative than the measured ones. This layer's mean shift is negative from the blank and positive from the stack with no layer, so the calculation doesn't show which way it moves a threshold.", "threshold_shift_of_all_cells_V": {"mean": -0.078, "standard_error": 0.077, "cells": 125, "mean_from_the_stack_with_no_layer": 0.182}, "r2SCAN": {"vacuum_step_hafnia_less_silica_eV": -1.746, "slab_gap_eV": 3.491, "highest_filled_state_shares": {"O": 0.95, "Si": 0.03, "Hf": 0.0, "Be": 0.01, "In": 0.01}, "lowest_empty_state_shares": {"O": 0.55, "Si": 0.03, "Hf": 0.07, "Be": 0.02, "In": 0.33}, "threshold_shift_V": 0.998, "largest_force_left_eV_per_angstrom": 0.088, "dopants": {"Be": {"effective_coordination_number": 3.45, "oxygen_bond_angstrom": 1.592, "share_of_its_oxygens_on_Si": 0.58, "share_of_its_oxygens_on_Hf": 0.58}, "In": {"effective_coordination_number": 4.71, "oxygen_bond_angstrom": 2.097, "share_of_its_oxygens_on_Si": 0.37, "share_of_its_oxygens_on_Hf": 0.63}}, "Si_O_Si_bridges": 40, "oxygens_on_one_Si": 15, "O_O_bonds": 0}, "structure_from_the_learned_potentials": {"cell_angstrom": [10.5, 10.5, 28.0], "elements": "O Si Si O Si Si O O O O O O O O Si Si O Si O O Si O Si O O O O O O O O O Si Si Si Si O Si O O O O O O O O O Si Si Si O O Si O Si Si Si O O Si O Si O O O O O O O O Si O O O O Hf O Hf Hf O O Hf O O Hf O O O O O O O O O Hf O O O O Hf Hf O Hf Hf Hf O O Hf O Hf O O Hf Hf Hf O Hf O Hf Hf O Hf O O O O O O O O O O O O Hf O O Hf O O Hf Hf O O O O O Be Be O O O Be In In In O Be O O In O", "tags": "001111010100100111101010100001111000001110011111100001000101111000001001212112212111211222221112121212211222212222211212111111122121111222211212111111111111111111", "positions_angstrom": [[3.792, 8.636, 7.54], [7.759, 6.128, 5.808], [9.816, 1.138, 9.275], [5.881, 9.518, 12.108], [0.143, 8.68, 8.848], [2.128, 9.645, 10.939], [2.529, 9.743, 5.611], [3.803, 5.121, 9.664], [0.84, 8.974, 7.415], [9.715, 7.366, 8.866], [9.82, 1.981, 7.943], [0.315, 0.647, 5.923], [1.325, 8.644, 9.932], [5.934, 2.507, 5.517], [5.158, 8.145, 8.282], [5.775, 0.644, 12.038], [6.518, 1.636, 18.104], [3.117, 1.386, 8.906], [4.321, 1.037, 12.551], [5.305, 6.587, 7.899], [1.453, 2.194, 14.371], [7.894, 6.068, 7.418], [5.682, 5.677, 12.443], [7.062, 10.428, 5.471], [6.784, 3.128, 9.461], [6.581, 5.103, 5.359], [7.075, 1.338, 7.669], [5.059, 8.904, 5.234], [7.426, 7.683, 5.398], [5.13, 8.438, 9.836], [3.299, 8.824, 11.704], [6.122, 0.928, 10.421], [7.439, 4.211, 10.482], [0.003, 4.905, 5.946], [1.467, 10.311, 6.696], [2.9, 5.617, 5.74], [6.392, 8.9, 7.539], [5.436, 4.038, 5.825], [3.778, 3.275, 11.426], [5.014, 7.078, 12.122], [9.824, 1.902, 10.588], [0.161, 3.307, 5.793], [8.515, 2.015, 5.62], [6.206, 5.109, 11.019], [1.106, 10.072, 12.088], [8.213, 3.801, 11.852], [2.575, 2.864, 9.188], [6.802, 1.985, 14.575], [6.105, 1.706, 8.979], [7.073, 1.446, 6.051], [10.377, 5.223, 7.545], [4.625, 1.343, 8.249], [3.629, 8.592, 5.905], [8.61, 5.032, 9.656], [6.535, 8.962, 5.9], [9.963, 1.967, 6.323], [4.356, 5.309, 8.164], [1.387, 4.479, 10.922], [9.2, 5.596, 5.225], [2.823, 3.981, 10.382], [2.845, 0.358, 10.132], [4.864, 8.484, 11.427], [9.74, 10.057, 9.153], [1.372, 5.433, 5.272], [4.016, 4.548, 5.153], [2.956, 5.472, 7.366], [5.168, 4.098, 7.44], [2.117, 0.875, 7.77], [0.44, 2.062, 13.167], [3.246, 7.139, 5.333], [9.157, 5.873, 8.398], [6.848, 1.281, 13.104], [4.426, 7.444, 22.847], [1.213, 0.721, 18.154], [0.928, 10.258, 22.802], [6.082, 10.295, 18.673], [4.529, 9.003, 19.21], [0.928, 3.638, 21.312], [4.428, 8.89, 21.325], [6.438, 6.504, 16.702], [6.18, 5.053, 20.83], [2.733, 4.86, 18.578], [1.561, 5.814, 17.258], [2.746, 3.127, 17.615], [4.427, 3.637, 21.314], [4.177, 4.182, 15.783], [9.388, 1.625, 18.221], [6.18, 10.303, 20.84], [0.927, 5.004, 22.787], [7.926, 10.257, 22.801], [7.93, 5.005, 22.787], [2.678, 5.052, 20.831], [7.911, 3.93, 19.159], [9.588, 4.712, 13.732], [2.724, 10.066, 18.691], [7.925, 2.2, 22.843], [9.447, 6.731, 15.94], [7.925, 7.444, 22.845], [6.291, 9.002, 17.127], [6.177, 6.3, 22.417], [8.204, 7.736, 17.302], [4.426, 2.198, 22.845], [0.928, 8.892, 21.327], [5.804, 5.167, 15.224], [8.025, 2.673, 17.258], [2.678, 2.523, 21.03], [9.678, 7.777, 21.035], [7.928, 8.891, 21.326], [9.676, 10.304, 20.845], [6.18, 5.209, 18.659], [6.177, 7.777, 21.034], [2.677, 10.304, 20.842], [9.677, 6.298, 22.417], [9.676, 1.056, 22.426], [2.677, 6.299, 22.417], [0.963, 9.038, 19.268], [9.572, 5.271, 18.784], [0.928, 2.2, 22.841], [9.891, 10.234, 18.679], [6.177, 1.052, 22.424], [8.034, 1.627, 15.579], [0.132, 5.152, 15.305], [1.606, 7.903, 14.897], [9.536, 4.186, 17.027], [2.043, 5.404, 14.526], [4.607, 3.816, 19.125], [7.028, 3.625, 14.394], [9.677, 2.525, 21.031], [4.432, 10.256, 22.799], [7.748, 6.458, 18.854], [4.429, 5.003, 22.787], [5.433, 1.763, 15.429], [4.201, 0.76, 18.017], [9.648, 9.257, 16.961], [4.64, 7.765, 17.093], [9.678, 5.052, 20.829], [6.176, 2.524, 21.03], [7.926, 3.639, 21.312], [2.678, 7.778, 21.035], [0.824, 4.045, 19.196], [4.69, 2.57, 17.117], [2.677, 1.054, 22.424], [7.968, 9.352, 19.085], [0.928, 7.444, 22.846], [9.964, 7.138, 18.39], [2.796, 8.679, 17.233], [6.351, 3.98, 17.014], [2.704, 6.755, 14.847], [3.29, 4.35, 14.384], [4.184, 6.946, 15.353], [0.799, 3.156, 15.537], [6.963, 5.832, 13.466], [3.658, 2.388, 12.607], [1.686, 9.665, 13.944], [10.354, 3.526, 11.909], [0.737, 2.583, 17.523], [4.635, 4.927, 13.451], [8.02, 4.518, 13.364], [2.84, 2.907, 13.86], [1.778, 0.78, 15.108], [0.83, 7.825, 16.92], [4.352, 6.256, 18.392]]}, "structure_after_r2SCAN": {"cell_angstrom": [10.5, 10.5, 28.0], "elements": "O Si Si O Si Si O O O O O O O O Si Si O Si O O Si O Si O O O O O O O O O Si Si Si Si O Si O O O O O O O O O Si Si Si O O Si O Si Si Si O O Si O Si O O O O O O O O Si O O O O Hf O Hf Hf O O Hf O O Hf O O O O O O O O O Hf O O O O Hf Hf O Hf Hf Hf O O Hf O Hf O O Hf Hf Hf O Hf O Hf Hf O Hf O O O O O O O O O O O O Hf O O Hf O O Hf Hf O O O O O Be Be O O O Be In In In O Be O O In O", "tags": "001111010100100111101010100001111000001110011111100001000101111000001001212112212111211222221112121212211222212222211212111111122121111222211212111111111111111111", "positions_angstrom": [[3.792, 8.636, 7.54], [7.759, 6.128, 5.808], [9.905, 1.104, 9.255], [6.109, 9.38, 12.054], [0.201, 8.637, 8.86], [2.206, 9.555, 10.928], [2.529, 9.743, 5.611], [3.879, 5.121, 9.676], [0.84, 8.974, 7.415], [9.732, 7.349, 8.896], [9.82, 1.981, 7.943], [0.315, 0.647, 5.923], [1.442, 8.56, 9.886], [5.934, 2.507, 5.517], [5.158, 8.145, 8.282], [6.112, 0.508, 11.938], [7.279, 1.379, 17.941], [3.123, 1.36, 8.919], [4.702, 0.991, 12.452], [5.305, 6.587, 7.899], [1.958, 2.015, 14.251], [7.894, 6.068, 7.418], [5.945, 5.639, 12.447], [7.062, 10.428, 5.471], [6.785, 3.072, 9.512], [6.581, 5.103, 5.359], [7.075, 1.338, 7.669], [5.059, 8.904, 5.234], [7.426, 7.683, 5.398], [5.133, 8.364, 9.85], [3.438, 8.819, 11.755], [6.347, 0.75, 10.305], [7.553, 4.145, 10.457], [0.003, 4.905, 5.946], [1.467, 10.311, 6.696], [2.9, 5.617, 5.74], [6.392, 8.9, 7.539], [5.436, 4.038, 5.825], [3.968, 3.226, 11.368], [5.154, 7.009, 12.206], [10.027, 1.83, 10.583], [0.161, 3.307, 5.793], [8.515, 2.015, 5.62], [6.393, 5.138, 10.985], [1.166, 9.848, 12.102], [8.416, 3.723, 11.766], [2.61, 2.842, 9.226], [7.325, 1.826, 14.395], [6.134, 1.66, 8.968], [7.073, 1.446, 6.051], [10.377, 5.223, 7.545], [4.625, 1.343, 8.249], [3.629, 8.592, 5.905], [8.682, 4.95, 9.601], [6.535, 8.962, 5.9], [9.963, 1.967, 6.323], [4.356, 5.309, 8.164], [1.567, 4.509, 10.984], [9.2, 5.596, 5.225], [2.955, 3.956, 10.399], [2.872, 0.311, 10.14], [4.991, 8.4, 11.453], [9.824, 10.026, 9.173], [1.372, 5.433, 5.272], [4.016, 4.548, 5.153], [2.956, 5.472, 7.366], [5.168, 4.098, 7.44], [2.117, 0.875, 7.77], [1.04, 1.988, 12.97], [3.246, 7.139, 5.333], [9.157, 5.873, 8.398], [7.282, 1.1, 12.929], [5.204, 7.164, 22.719], [1.956, 0.518, 18.182], [1.706, 9.978, 22.674], [6.849, 10.055, 18.557], [5.298, 8.733, 19.08], [1.706, 3.358, 21.184], [5.206, 8.61, 21.197], [7.101, 6.268, 16.652], [6.958, 4.773, 20.702], [3.473, 4.577, 18.441], [2.224, 5.582, 17.28], [3.456, 2.8, 17.546], [5.205, 3.357, 21.186], [4.746, 4.006, 15.822], [10.115, 1.345, 17.952], [6.958, 10.023, 20.712], [1.705, 4.724, 22.659], [8.704, 9.977, 22.673], [8.708, 4.725, 22.659], [3.456, 4.772, 20.703], [8.67, 3.656, 19.026], [9.934, 4.542, 13.64], [3.478, 9.836, 18.595], [8.703, 1.92, 22.715], [10.073, 6.544, 15.806], [8.703, 7.164, 22.718], [7.035, 8.774, 17.018], [6.955, 6.02, 22.289], [8.912, 7.514, 17.216], [5.204, 1.918, 22.717], [1.706, 8.612, 21.199], [6.328, 4.998, 15.181], [8.736, 2.45, 17.068], [3.456, 2.243, 20.902], [10.456, 7.497, 20.907], [8.706, 8.611, 21.198], [10.454, 10.024, 20.717], [6.926, 4.947, 18.543], [6.955, 7.497, 20.906], [3.455, 10.024, 20.715], [10.455, 6.018, 22.289], [10.454, 0.776, 22.298], [3.455, 6.019, 22.289], [1.724, 8.761, 19.128], [10.33, 5.026, 18.662], [1.706, 1.92, 22.714], [10.642, 9.996, 18.564], [6.955, 0.772, 22.296], [8.638, 1.53, 15.317], [0.613, 4.951, 15.146], [2.259, 7.735, 14.854], [10.145, 4.04, 16.883], [2.575, 5.227, 14.526], [5.372, 3.529, 18.999], [7.436, 3.47, 14.218], [10.455, 2.245, 20.904], [5.21, 9.976, 22.671], [8.487, 6.19, 18.752], [5.207, 4.723, 22.659], [6.022, 1.532, 15.317], [4.974, 0.5, 17.943], [10.396, 9.025, 16.858], [5.365, 7.536, 17.059], [10.456, 4.772, 20.702], [6.954, 2.244, 20.903], [8.704, 3.359, 21.185], [3.456, 7.498, 20.907], [1.559, 3.738, 19.072], [5.398, 2.312, 17.041], [3.455, 0.774, 22.297], [8.726, 9.096, 18.977], [1.706, 7.164, 22.718], [10.652, 6.911, 18.275], [3.541, 8.469, 17.138], [7.048, 3.74, 16.872], [3.312, 6.567, 14.784], [3.803, 4.162, 14.426], [4.801, 6.702, 15.34], [1.291, 2.957, 15.423], [7.302, 5.761, 13.384], [4.049, 2.334, 12.541], [2.046, 9.444, 13.843], [10.595, 3.404, 11.862], [1.463, 2.314, 17.375], [5.036, 4.753, 13.452], [8.344, 4.415, 13.236], [3.385, 2.725, 13.906], [2.193, 0.581, 14.982], [1.583, 7.591, 16.891], [5.077, 5.994, 18.332]]}, "run_times": ["melt and quench of 2 cells with the learned potential PET-MAD, 64 runs (162 atoms): 2,107 to 5,176 s each on 4 vCPUs (AMD EPYC, Intel Xeon).", "r²SCAN relaxation, 128 runs (162 atoms): 114 to 849 s each on 16 vCPUs (AMD EPYC, Intel Xeon).", "HSE06 single point, 4 runs (162 atoms): 663 to 802 s each on 16 vCPUs (Intel Xeon)."]}